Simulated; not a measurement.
{"formula": "Sr2AlTaO6", "space_group": "Fm-3m", "property": "lattice thermal conductivity", "of": {"temperature_K": 600}, "method": {"name": "the phonons' Boltzmann equation with three-phonon, four-phonon and isotope scattering, and wave-like tunnelling between branches, on forces from r²SCAN", "program": "The DFT code, phono3py 4.13 and FourPhonon 1.3, with our own scripts for the force constants", "known_error": "In our test of r²SCAN near 300 K on 7 crystals with such strongly damped phonons, it was typically a factor of 1.4 from the measured value, and mostly too low. Our tests had no runs at half the displacements."}, "notes": ["The crystal is taken as perfectly ordered, and any mixing of its elements on one kind of site, as in a solid solution, would usually lower the conductivity, and greatly if their masses differ widely.", "The conductivity is a mean over directions, for the perfect lattice as it is at 0 K, whether or not that survives to this temperature.", "The force constants were fitted to the forces in 52 randomly displaced supercells, with Born charges found by perturbation theory with r²SCAN.", "The strongest bonds set the cubic forces' share, which says little of a loosely held atom.", "The carriers' medians are weighted by the heat that each mode carries, and that of the free path needn't be the product of the other two. These medians follow whichever modes still carry the heat, so more scattering can raise them.", "Branches are counted from the lowest at each wavevector.", "The phonons' mesh has 729 wavevectors, and a listed mode's share of the heat is that of all its equivalent wavevectors together. The modes nearest Γ also stand for the longer waves that the mesh misses, so their shares, and those of the lowest frequencies, depend on the mesh. The four-phonon rates are sampled at random, so the lifetime and share of a mode that is scattered mostly that way can be far off.", "Tunnelling between branches is in the conductivity, and is left out of the shares of the heat and of the medians.", "The grains' walls are taken to scatter every phonon.", "Wavevectors q are in the reciprocal axes of the conventional cell.", "The values leave out spin–orbit coupling.", "The remaining notes are on the crystal's structure and ground state.", "In a wide-gap oxide of Ti, V, Nb, Ta, Mo or W, the gap in r²SCAN is typically 0 to 15% below the measured edge of absorption, by our tests.", "With spin–orbit coupling a gap in r²SCAN is usually too narrow, so it needn't be nearer the real one than the gap without."], "caution": "Some of these results are doubtful; see the notes after them.", "values": {"conductivity_W_per_m_K": 4.4, "isotopically_pure_conductivity_W_per_m_K": 4.4, "conductivity_in_100_nm_grains_W_per_m_K": 4.1, "frequency_below_which_heat_is_carried_in_100_nm_grains_cm-1": {"50%": 169, "90%": 402}, "percent_of_heat_by_the_lowest_three_branches_in_100_nm_grains": 27, "lattice_thermal_diffusivity_mm2_per_s": 1.3, "isochoric_heat_capacity_MJ_per_m3_K": 3.25, "heat_carriers": {"median_free_path_nm": 2.1, "median_speed_km_per_s": 3.6, "median_lifetime_ps": 0.54, "percent_of_heat_capacity_that_carries_half_the_heat": 7.8}, "frequency_below_which_heat_is_carried_cm-1": {"50%": 159, "90%": 399}, "percent_of_heat_by_frequency_cm-1": {"0 to 50": 12, "50 to 100": 21, "100 to 150": 16, "150 to 200": 15, "200 to 250": 7, "250 to 300": 6, "300 to 350": 6, "350 to 400": 9, "400 to 450": 4, "450 to 500": 1, "over 500": 4}, "percent_of_heat_by_branch": {"1": 12, "2": 13, "3": 6, "4": 9, "5": 2, "6": 5, "7 to 30": 54}, "modes_that_carry_the_most_heat": [{"branch": 4, "at": "q = (1/3, 1/9, 1/9)", "equivalent_wavevectors": 24, "frequency_cm-1": 104, "speed_km_per_s": 5.3, "lifetime_ps": 3.4, "percent_of_heat": 4.1}, {"branch": 1, "at": "q = (2/9, 0, 0)", "equivalent_wavevectors": 6, "frequency_cm-1": 40, "speed_km_per_s": 3.9, "lifetime_ps": 12, "percent_of_heat": 2.7}, {"branch": 2, "at": "q = (2/9, 0, 0)", "equivalent_wavevectors": 6, "frequency_cm-1": 40, "speed_km_per_s": 3.9, "lifetime_ps": 12, "percent_of_heat": 2.7}, {"branch": 1, "at": "q = (1/9, 1/9, 1/9)", "equivalent_wavevectors": 8, "frequency_cm-1": 32, "speed_km_per_s": 3.7, "lifetime_ps": 8.9, "percent_of_heat": 2.6}, {"branch": 2, "at": "q = (1/9, 1/9, 1/9)", "equivalent_wavevectors": 8, "frequency_cm-1": 32, "speed_km_per_s": 3.7, "lifetime_ps": 8.9, "percent_of_heat": 2.6}, {"branch": 3, "at": "q = (1/9, 1/9, 1/9)", "equivalent_wavevectors": 8, "frequency_cm-1": 59, "speed_km_per_s": 6.9, "lifetime_ps": 2.6, "percent_of_heat": 2.5}, {"branch": 1, "at": "q = (1/3, 1/9, 1/9)", "equivalent_wavevectors": 24, "frequency_cm-1": 61, "speed_km_per_s": 3.3, "lifetime_ps": 4.3, "percent_of_heat": 2.0}, {"branch": 4, "at": "q = (2/9, 0, 0)", "equivalent_wavevectors": 6, "frequency_cm-1": 64, "speed_km_per_s": 6.5, "lifetime_ps": 2.9, "percent_of_heat": 1.7}], "heat_capacity_weighted_anharmonic_linewidth_percent_of_frequency": 4.7, "cubic_forces_at_classical_thermal_displacements_percent_of_harmonic": 17, "four_phonon_percent_of_heat_carrying_phonons_scattering": 24, "tunnelling_percent_of_conductivity": 21}, "structure": {"cell": {"a": 7.787}, "sites": [["Sr", "8c", 0.25, 0.25, 0.25], ["Al", "4a", 0, 0, 0], ["Ta", "4b", 0.5, 0.5, 0.5], ["O", "24e", 0.2457, 0, 0]], "relaxed_in": "r²SCAN", "starting_structure": "a calculated one from the Materials Cloud three-dimensional crystals database, as copied in the data set Massive Atomic Diversity"}, "ground_state": {"method": "r²SCAN", "program": "dft", "energy_above_hull_meV_per_atom": 0, "magnetic_order": "none"}, "notes_on_the_results": {"notes": ["Each supercell was also run at half its displacements. The harmonic constants were fitted to the combination of both sets of forces in which the quartic ones cancel.", "The conductivity would be 34% higher without four-phonon scattering, and 2% lower in the relaxation-time approximation.", "Our own correction for the longest sound waves, which phono3py's mesh samples poorly, gives 6% of the conductivity.", "Tunnelling isn't calculated again for the mean values without four-phonon scattering, with one isotope of each element and in grains, but is held at 0.92 W/(m K).", "By the fitted force constants, the lowest optical mode at Γ is 46 cm⁻¹, with 100% of its kinetic energy on O; and the lowest mode of the waves that double the cell, at L, is 93 cm⁻¹, moving the atoms mostly across the wavevector, with 56% of its kinetic energy on Sr and 36% on Ta.", "At 600 K its phonons are strongly damped. Heat then also shifts their frequencies, which is left out, and can change the value by a third or more.", "A separate calculation of its harmonic spectrum, by frozen waves, found no imaginary mode at its own wavevectors."]}, "run_times": {"this_property": ["Drawing of randomly displaced supercells: 1 s on 4 vCPUs (AMD EPYC).", "r²SCAN single point, 106 runs: from 8 s (30 atoms, 9 k-points) to 49 s (50 atoms, 9 k-points) on 4 vCPUs, summing to 40 min.", "r²SCAN single point, 2 runs (50 atoms, 12 k-points): 10 to 12 s each on 16 vCPUs (AMD EPYC).", "r²SCAN DFPT permittivity and Born charges with their ground state (10 atoms, 4×4×4 k-mesh, further k-points of its own for the field's response): 8 s on 4 vCPUs (AMD EPYC).", "phono3py and FourPhonon, phonon Boltzmann transport with three-phonon scattering and randomly sampled four-phonon processes, after a fit of force constants to given forces (10 atoms, 729 three-phonon q-points): 53 s on 16 vCPUs (Intel Xeon).", "Together these used 3.0 vCPU-hours."]}}